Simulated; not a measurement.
{"material": "amorphous SiO₂/largely crystalline HfO₂ with an oxide layer of 75% P and 25% Nd", "family": "dipole layers between amorphous silica and largely crystalline hafnia", "design": {"dopant": "P", "codopant": "Nd", "share": 25}, "added_cations_1e14_per_cm2": {"Nd": 1.81, "P": 5.44}, "method": "Learned potentials made this structure. NEP89 quenched the two films, and PET-MAD relaxed them, and then, with every mass set to 25 u, melted the middle of the stack at 5000 K, held it at 3200 K for 4.5 ps, cooled it to 1400 K in 9 ps and then to 100 K, and relaxed it. r²SCAN in our DFT code at 500 eV (PAW, Γ point, dipole correction) then relaxed it for up to 12 steps, towards 0.12 eV/Å. Atoms tagged 0 stayed where the potentials put them, and those tagged 2 moved as one body. The undoped stacks' and crystalline oxides' values were calculated beforehand in our DFT code, with the same PAW files. A threshold shift is the vacuum step of a blank, which is the same stack with a layer of HfO₂, less this stack's. The learned potential is poor for open 4f shells, so it melted La in place of Nd, and only the DFT relaxation tells the two apart. There Nd is trivalent, with its 4f electrons held in the core, so their levels are left out of the gap. In trials with P alone, no chain of bonds joined the silica to the hafnia in 3 of 16 cells. The shift of such a cell is that of two separate faces with the oxide between them, and not of a bonded gate stack.", "check_against_measurements": "This method missed its check: for six elements, differences between mean shifts were 0.32 V off, where 0.25 was allowed and predicting no change gives 0.44. That supports a large change's direction, and not its size. The other quantities are unchecked. No measured shift was compared for Nd. No measured shift was compared for P.", "limits": "There is no silicon channel, gate metal or fixed charge, and the layer was put at the interface by hand. The potentials have no explicit long-range electrostatics. PET-MAD's energies favour large dipoles more than r²SCAN's do, so it probably exaggerates differences between layers. The slab's free faces can set its gap. The melt's height is fixed by an assumed volume for each oxide, which the added thickness mostly repeats.", "note": "This is one small glass. Its step scatters from glass to glass by 0.6 to 1.2 V, depending on the layer, so only the mean of many is a prediction. A state's shares are as our DFT code divides it among the atoms, and another division would give other shares.", "caution": "Some of these results are doubtful; see the notes after them.", "zero_of_the_shifts": "The blank only adds HfO₂ to HfO₂, which should shift nothing, yet its vacuum step lies 0.26 ± 0.05 V from that of the stack with no layer, for an unknown cause. So the zero of these shifts is unsure by about that much, and those from the blank were mostly more negative than the measured ones.", "threshold_shift_of_all_cells_V": {"mean": -0.706, "standard_error": 0.099, "cells": 126, "mean_from_the_stack_with_no_layer": -0.432}, "r2SCAN": {"vacuum_step_hafnia_less_silica_eV": -1.264, "slab_gap_eV": 4.269, "highest_filled_state_shares": {"O": 0.96, "Si": 0.0, "Hf": 0.02, "P": 0.01, "Nd": 0.01}, "lowest_empty_state_shares": {"O": 0.4, "Si": 0.0, "Hf": 0.6, "P": 0.0, "Nd": 0.0}, "threshold_shift_V": -0.159, "largest_force_left_eV_per_angstrom": 0.084, "dopants": {"Nd": {"effective_coordination_number": 5.32, "oxygen_bond_angstrom": 2.372, "share_of_its_oxygens_on_Si": 0.0, "share_of_its_oxygens_on_Hf": 0.42}, "P": {"effective_coordination_number": 3.91, "oxygen_bond_angstrom": 1.534, "share_of_its_oxygens_on_Si": 0.13, "share_of_its_oxygens_on_Hf": 0.52}}, "Si_O_Si_bridges": 46, "oxygens_on_one_Si": 4, "O_O_bonds": 0}, "structure_from_the_learned_potentials": {"cell_angstrom": [10.5, 10.5, 30.0], "elements": "O O Si O O O O O O Si Si O Si Si Si O O O Si O O O Si O O O Si Si O O Si O O O Si O Si O O Si O O O O O Si O Si O Si Si O O Si Si Si O O O O O Si O O O O Si Si O O O O Hf Hf O Hf O O Hf O Hf O O Hf Hf O Hf O Hf O O O O O O Hf O O O O O Hf O Hf O O Hf Hf O O Hf O O O O O O O O O Hf O O O O Hf O O Hf Hf Hf O O Hf O Hf Hf O O O O O Hf O O O O P O O O P O P O O O P P O O Nd O O O O P O O Nd", "tags": "10000100011111010100010000011110100100011101110110011100100100010010101011121212111122212122221111112211112121212221212212112212111122222222112211111111111111111111111111", "positions_angstrom": [[5.38, 4.225, 10.109], [2.27, 1.735, 8.324], [4.449, 5.534, 6.126], [8.019, 7.15, 5.134], [8.524, 3.012, 6.358], [9.976, 5.461, 10.261], [5.318, 6.712, 5.386], [0.569, 9.319, 8.574], [6.514, 10.289, 7.624], [2.755, 0.716, 9.504], [1.925, 8.962, 11.15], [5.809, 8.581, 9.667], [0.392, 2.861, 12.622], [2.056, 0.314, 13.331], [6.81, 8.898, 8.442], [3.265, 8.983, 20.569], [5.598, 1.404, 5.761], [8.331, 9.046, 9.066], [6.651, 0.181, 6.026], [6.735, 7.722, 7.332], [9.37, 0.597, 7.778], [3.488, 0.974, 12.872], [8.494, 4.187, 7.471], [1.124, 5.967, 8.25], [9.398, 8.479, 6.825], [2.342, 7.92, 7.103], [1.857, 1.486, 6.736], [9.447, 3.897, 10.132], [3.964, 1.38, 10.318], [9.968, 3.287, 16.11], [6.411, 3.711, 11.275], [7.057, 4.287, 8.171], [3.932, 5.269, 12.393], [2.818, 5.676, 6.032], [5.484, 4.293, 8.516], [0.854, 1.386, 13.103], [4.62, 2.615, 6.259], [8.17, 0.663, 5.589], [8.886, 5.684, 7.055], [5.082, 8.639, 11.122], [1.681, 9.35, 12.72], [5.57, 7.402, 12.051], [1.88, 10.378, 6.504], [3.468, 8.47, 11.007], [10.357, 2.932, 11.084], [0.892, 6.212, 9.875], [4.791, 5.529, 7.722], [2.353, 5.2, 12.242], [5.408, 10.124, 11.736], [1.972, 9.331, 7.738], [1.638, 6.504, 6.783], [7.93, 3.612, 10.682], [2.11, 10.45, 14.948], [5.325, 5.977, 12.821], [9.27, 1.555, 6.454], [6.573, 7.714, 5.712], [1.007, 7.747, 10.515], [0.367, 1.914, 6.177], [4.869, 4.063, 5.527], [5.788, 2.302, 11.886], [4.868, 2.918, 7.86], [9.285, 6.987, 6.172], [3.149, 9.836, 8.73], [6.456, 4.884, 12.379], [9.59, 3.572, 8.499], [6.321, 9.27, 5.239], [4.693, 1.09, 11.748], [9.541, 9.507, 8.081], [1.724, 0.026, 10.583], [3.066, 2.214, 5.939], [2.052, 5.424, 10.674], [0.346, 6.641, 5.781], [3.365, 5.404, 19.14], [8.67, 2.748, 20.922], [10.291, 6.707, 21.232], [3.18, 0.776, 23.329], [6.714, 1.962, 21.156], [8.43, 9.868, 22.85], [4.96, 7.708, 20.876], [6.679, 7.463, 24.863], [2.83, 0.094, 19.474], [4.674, 6.882, 19.209], [9.386, 2.288, 19.058], [4.806, 2.384, 20.67], [10.18, 6.024, 23.34], [3.176, 4.65, 24.814], [8.434, 3.359, 24.436], [2.631, 10.122, 17.416], [4.932, 8.611, 24.434], [6.707, 6.679, 21.184], [1.432, 7.14, 23.048], [4.929, 1.894, 23.043], [4.931, 7.142, 23.045], [3.178, 9.9, 24.797], [6.913, 2.91, 18.234], [8.617, 6.552, 20.202], [8.142, 1.96, 14.997], [7.744, 0.174, 18.764], [6.79, 5.416, 17.968], [9.418, 6.502, 18.506], [10.179, 7.462, 24.863], [3.18, 6.023, 23.34], [4.467, 1.234, 19.106], [1.477, 2.815, 21.095], [4.198, 5.284, 17.245], [8.543, 8.736, 19.938], [6.679, 6.026, 23.337], [9.863, 0.211, 19.299], [10.184, 2.209, 24.857], [2.193, 1.926, 16.451], [8.43, 8.614, 24.435], [3.096, 3.766, 20.525], [8.435, 4.618, 22.857], [1.434, 1.894, 23.038], [1.426, 9.865, 22.85], [1.403, 1.612, 19.423], [6.682, 9.906, 24.806], [2.013, 3.99, 17.935], [4.936, 9.866, 22.851], [10.185, 4.652, 24.814], [1.561, 7.706, 20.758], [3.18, 2.206, 24.863], [10.337, 3.829, 20.985], [1.8, 6.708, 19.071], [4.926, 4.616, 22.858], [4.93, 3.359, 24.438], [6.08, 9.363, 20.211], [6.681, 4.652, 24.808], [3.31, 3.806, 16.321], [6.204, 5.277, 15.961], [0.438, 2.528, 17.693], [10.493, 0.603, 17.496], [8.429, 7.142, 23.046], [10.182, 0.774, 23.33], [6.68, 2.212, 24.859], [1.43, 8.609, 24.434], [6.68, 0.777, 23.331], [3.183, 7.46, 24.866], [10.18, 9.904, 24.805], [8.432, 1.893, 23.043], [3.185, 6.445, 21.257], [10.0, 1.108, 21.217], [1.433, 3.358, 24.436], [1.43, 4.614, 22.855], [0.872, 9.351, 19.647], [5.336, 6.102, 14.406], [3.129, 1.222, 21.277], [1.607, 6.24, 14.787], [4.292, 0.764, 15.885], [5.344, 4.17, 19.655], [2.375, 4.881, 15.001], [8.9, 3.267, 14.993], [7.827, 4.482, 19.991], [7.262, 9.316, 19.28], [6.862, 8.396, 18.081], [1.719, 3.776, 12.672], [7.214, 7.113, 15.998], [2.852, 0.518, 16.193], [7.502, 8.477, 16.548], [5.246, 3.43, 15.826], [8.969, 8.794, 16.735], [6.469, 1.348, 16.537], [2.281, 7.372, 15.514], [6.747, 9.61, 15.91], [7.928, 4.435, 15.189], [1.666, 6.36, 13.199], [6.714, 4.24, 18.903], [9.693, 3.414, 13.624], [0.184, 6.123, 15.29], [0.416, 7.604, 17.194]]}, "structure_after_r2SCAN": {"cell_angstrom": [10.5, 10.5, 30.0], "elements": "O O Si O O O O O O Si Si O Si Si Si O O O Si O O O Si O O O Si Si O O Si O O O Si O Si O O Si O O O O O Si O Si O Si Si O O Si Si Si O O O O O Si O O O O Si Si O O O O Hf Hf O Hf O O Hf O Hf O O Hf Hf O Hf O Hf O O O O O O Hf O O O O O Hf O Hf O O Hf Hf O O Hf O O O O O O O O O Hf O O O O Hf O O Hf Hf Hf O O Hf O Hf Hf O O O O O Hf O O O O P O O O P O P O O O P P O O Nd O O O O P O O Nd", "tags": "10000100011111010100010000011110100100011101110110011100100100010010101011121212111122212122221111112211112121212221212212112212111122222222112211111111111111111111111111", "positions_angstrom": [[5.442, 4.249, 10.111], [2.27, 1.735, 8.324], [4.449, 5.534, 6.126], [8.019, 7.15, 5.134], [8.524, 3.012, 6.358], [10.088, 5.467, 10.287], [5.318, 6.712, 5.386], [0.569, 9.319, 8.574], [6.514, 10.289, 7.624], [2.802, 0.727, 9.494], [2.009, 9.002, 11.205], [5.782, 8.576, 9.619], [0.649, 2.926, 12.537], [2.255, 0.407, 13.318], [6.81, 8.898, 8.442], [4.207, 9.462, 20.358], [5.598, 1.404, 5.761], [8.329, 9.046, 9.062], [6.651, 0.181, 6.026], [6.735, 7.722, 7.332], [9.37, 0.597, 7.778], [3.64, 1.053, 12.76], [8.494, 4.187, 7.471], [1.124, 5.967, 8.25], [9.398, 8.479, 6.825], [2.342, 7.92, 7.103], [1.857, 1.486, 6.736], [9.555, 3.907, 10.127], [4.073, 1.373, 10.227], [10.594, 3.607, 15.953], [6.527, 3.744, 11.234], [7.057, 4.287, 8.171], [4.122, 5.4, 12.348], [2.818, 5.676, 6.032], [5.484, 4.293, 8.516], [1.042, 1.465, 13.106], [4.62, 2.615, 6.259], [8.17, 0.663, 5.589], [8.886, 5.684, 7.055], [5.166, 8.682, 11.112], [1.81, 9.431, 12.78], [5.761, 7.475, 12.002], [1.88, 10.378, 6.504], [3.552, 8.516, 11.074], [10.53, 2.95, 11.028], [0.98, 6.247, 9.881], [4.791, 5.529, 7.722], [2.556, 5.26, 12.156], [5.552, 10.17, 11.661], [1.972, 9.331, 7.738], [1.638, 6.504, 6.783], [8.045, 3.611, 10.666], [2.55, 10.688, 14.94], [5.537, 6.059, 12.768], [9.27, 1.555, 6.454], [6.573, 7.714, 5.712], [1.1, 7.784, 10.54], [0.367, 1.914, 6.177], [4.869, 4.063, 5.527], [5.918, 2.332, 11.822], [4.868, 2.918, 7.86], [9.285, 6.987, 6.172], [3.149, 9.836, 8.73], [6.62, 4.925, 12.322], [9.59, 3.572, 8.499], [6.321, 9.27, 5.239], [4.833, 1.127, 11.651], [9.541, 9.507, 8.081], [1.796, 0.055, 10.607], [3.066, 2.214, 5.939], [2.209, 5.484, 10.596], [0.346, 6.641, 5.781], [4.25, 5.909, 18.972], [9.606, 3.269, 20.728], [11.256, 7.202, 21.038], [4.154, 1.369, 23.126], [7.658, 2.42, 20.957], [9.404, 10.461, 22.648], [5.896, 8.188, 20.648], [7.652, 8.056, 24.661], [3.716, 0.558, 19.269], [5.61, 7.331, 18.996], [10.268, 2.722, 18.891], [5.756, 2.84, 20.402], [11.153, 6.617, 23.138], [4.15, 5.243, 24.611], [9.407, 3.952, 24.234], [3.452, 10.523, 17.265], [5.905, 9.204, 24.232], [7.654, 7.19, 20.981], [2.405, 7.733, 22.845], [5.902, 2.488, 22.841], [5.904, 7.735, 22.843], [4.152, 10.493, 24.594], [7.809, 3.33, 18.085], [9.562, 7.019, 20.042], [8.627, 2.288, 15.13], [8.623, 0.603, 18.493], [7.652, 5.835, 17.743], [10.32, 7.032, 18.35], [11.152, 8.055, 24.66], [4.154, 6.616, 23.138], [5.38, 1.704, 18.802], [2.394, 3.277, 20.84], [4.938, 5.729, 17.058], [9.478, 9.247, 19.759], [7.653, 6.619, 23.135], [10.738, 0.649, 19.186], [11.158, 2.802, 24.654], [2.968, 2.289, 16.217], [9.404, 9.207, 24.232], [4.026, 4.225, 20.292], [9.409, 5.211, 22.655], [2.408, 2.487, 22.836], [2.399, 10.458, 22.647], [2.286, 2.044, 19.198], [7.656, 10.499, 24.604], [2.748, 4.361, 17.769], [5.909, 10.46, 22.648], [11.158, 5.245, 24.612], [2.498, 8.193, 20.532], [4.154, 2.799, 24.661], [11.276, 4.335, 20.789], [2.715, 7.223, 18.826], [5.899, 5.209, 22.655], [5.903, 3.952, 24.236], [6.993, 9.824, 19.956], [7.654, 5.246, 24.606], [3.981, 4.233, 16.173], [6.815, 5.677, 15.841], [1.212, 2.902, 17.456], [11.314, 0.939, 17.361], [9.402, 7.736, 22.843], [11.156, 1.368, 23.128], [7.654, 2.805, 24.657], [2.404, 9.202, 24.232], [7.654, 1.37, 23.129], [4.156, 8.053, 24.664], [11.153, 10.497, 24.603], [9.405, 2.487, 22.841], [4.129, 6.937, 21.038], [10.983, 1.649, 21.041], [2.406, 3.951, 24.234], [2.404, 5.207, 22.652], [1.787, 9.839, 19.508], [5.645, 6.217, 14.346], [4.09, 1.717, 21.04], [2.011, 6.442, 14.668], [4.94, 0.976, 15.479], [6.279, 4.647, 19.487], [2.83, 5.121, 14.867], [9.405, 3.564, 14.966], [8.76, 4.965, 19.766], [8.189, 9.75, 19.04], [7.847, 8.734, 17.914], [2.011, 3.791, 12.547], [7.66, 7.566, 15.727], [3.541, 0.84, 15.961], [8.214, 8.856, 16.286], [5.898, 3.726, 15.834], [9.713, 9.002, 16.233], [6.945, 1.706, 16.582], [2.782, 7.644, 15.158], [7.452, 10.07, 15.853], [8.507, 4.791, 15.104], [1.803, 6.404, 13.088], [7.63, 4.684, 18.701], [10.035, 3.617, 13.52], [0.698, 6.399, 15.407], [1.207, 8.127, 16.955]]}, "notes_on_the_results": {"known_limit": "Where our DFT code holds a lanthanide's 4f shell in the core, it uses pslibrary's PAW files with an added f projector. That projector was set by agreement with VASP, so a repeat in VASP isn't wholly independent. "}, "run_times": ["melt and quench of 2 cells with the learned potential PET-MAD, 64 runs (170 atoms): 2,519 to 5,143 s each on 4 vCPUs (AMD EPYC, Intel Xeon).", "r²SCAN relaxation in our DFT code, 127 runs (170 atoms): 147 to 1,183 s each on 16 vCPUs (AMD EPYC, Intel Xeon).", "HSE06 single point in our DFT code, 4 runs (170 atoms): 701 to 963 s each on 16 vCPUs (Intel Xeon).", "r²SCAN relaxation in our DFT code (170 atoms): 905 s on 16 vCPUs (Intel Xeon)."]}